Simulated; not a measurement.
{"formula": "RbTbP4O12", "space_group": "P2_1/c", "property": "electric field gradients and quadrupole couplings", "method": {"name": "r²SCAN", "program": "our DFT code", "known_error": "In our tests on 74 crystals, 83 quadrupole couplings of various elements lay typically 10% from the measured ones, and within 25% four times in five, though small ones can be far off."}, "notes": ["The gradients are for atoms at rest. Vzz is the tensor's principal value of largest size. A coupling is the size of eQVzz/h, for the isotope's tabulated quadrupole moment Q (Stone, IAEA, INDC(NDS)-0833, 2021). A site's number counts its element's sites in the structure's order.", "Any hyperfine field from the 4f moments of Tb is left out.", "The remaining notes are on the crystal's structure and ground state.", "Tb is calculated as trivalent, with its 4f electrons held in the core, so their moment and levels are left out. Its PAW file is pslibrary's, regenerated with an added f projector that was set by agreement with VASP.", "Tb's filled 4f level can really lie above the anions' bands, and narrow the gap greatly.", "The gap in r²SCAN is usually too narrow, unless a real 4f level lies inside it."], "caution": "Some of these results are doubtful; see the notes after them.", "structure": {"cell": {"a": 10.315, "b": 8.901, "c": 12.785, "beta": 124.52}, "sites": [["Rb", "4e", 0.2366, 0.0651, 0.0431], ["Tb", "4e", 0.3158, 0.7276, 0.8171], ["P", "4e", 0.0248, 0.0247, 0.2782], ["P", "4e", 0.1981, 0.609, 0.0235], ["P", "4e", 0.3245, 0.1716, 0.3651], ["P", "4e", 0.3881, 0.0934, 0.7414], ["O", "4e", 0.0376, 0.5478, 0.8992], ["O", "4e", 0.0711, 0.586, 0.7172], ["O", "4e", 0.1339, 0.5934, 0.3033], ["O", "4e", 0.1546, 0.1562, 0.3421], ["O", "4e", 0.162, 0.711, 0.0961], ["O", "4e", 0.2663, 0.0486, 0.5962], ["O", "4e", 0.2778, 0.2089, 0.7543], ["O", "4e", 0.2989, 0.666, 0.9833], ["O", "4e", 0.3694, 0.0295, 0.3322], ["O", "4e", 0.4249, 0.5393, 0.3246], ["O", "4e", 0.4286, 0.243, 0.4916], ["O", "4e", 0.4792, 0.679, 0.7443]], "relaxed_in": "r²SCAN", "starting_structure": "a measured one from the Crystallography Open Database"}, "values": {"sites": {"Rb": {"Vzz_1e21_V_per_m2": -3.29, "asymmetry": 0.47, "Vzz_axis": "towards a neighbouring O", "isotope": "87Rb", "quadrupole_coupling_size_MHz": 10.6, "highest_NQR_line_MHz": 5.49}, "Tb": {"Vzz_1e21_V_per_m2": null}, "P1": {"Vzz_1e21_V_per_m2": -7.38, "asymmetry": 0.54}, "P2": {"Vzz_1e21_V_per_m2": -7.46, "asymmetry": 0.57}, "P3": {"Vzz_1e21_V_per_m2": -7.87, "asymmetry": 0.41}, "P4": {"Vzz_1e21_V_per_m2": -7.54, "asymmetry": 0.37}, "O1": {"Vzz_1e21_V_per_m2": 13.0, "asymmetry": 0.51, "isotope": "17O", "quadrupole_coupling_size_MHz": 8.07, "highest_NQR_line_MHz": 2.32}, "O2": {"Vzz_1e21_V_per_m2": 8.19, "asymmetry": 0.22, "isotope": "17O", "quadrupole_coupling_size_MHz": 5.07, "highest_NQR_line_MHz": 1.51}, "O3": {"Vzz_1e21_V_per_m2": 8.71, "asymmetry": 0.06, "isotope": "17O", "quadrupole_coupling_size_MHz": 5.39, "highest_NQR_line_MHz": 1.62}, "O4": {"Vzz_1e21_V_per_m2": 13.4, "asymmetry": 0.34, "isotope": "17O", "quadrupole_coupling_size_MHz": 8.29, "highest_NQR_line_MHz": 2.43}, "O5": {"Vzz_1e21_V_per_m2": 8.42, "asymmetry": 0.35, "isotope": "17O", "quadrupole_coupling_size_MHz": 5.21, "highest_NQR_line_MHz": 1.53}, "O6": {"Vzz_1e21_V_per_m2": 13.7, "asymmetry": 0.42, "isotope": "17O", "quadrupole_coupling_size_MHz": 8.48, "highest_NQR_line_MHz": 2.46}, "O7": {"Vzz_1e21_V_per_m2": 13.2, "asymmetry": 0.52, "isotope": "17O", "quadrupole_coupling_size_MHz": 8.17, "highest_NQR_line_MHz": 2.34}, "O8": {"Vzz_1e21_V_per_m2": 8.57, "asymmetry": 0.03, "isotope": "17O", "quadrupole_coupling_size_MHz": 5.31, "highest_NQR_line_MHz": 1.59}, "O9": {"Vzz_1e21_V_per_m2": 8.5, "asymmetry": 0.14, "isotope": "17O", "quadrupole_coupling_size_MHz": 5.26, "highest_NQR_line_MHz": 1.57}, "O10": {"Vzz_1e21_V_per_m2": 8.28, "asymmetry": 0.16, "isotope": "17O", "quadrupole_coupling_size_MHz": 5.12, "highest_NQR_line_MHz": 1.53}, "O11": {"Vzz_1e21_V_per_m2": 8.65, "asymmetry": 0.04, "isotope": "17O", "quadrupole_coupling_size_MHz": 5.35, "highest_NQR_line_MHz": 1.61}, "O12": {"Vzz_1e21_V_per_m2": 8.71, "asymmetry": 0.11, "isotope": "17O", "quadrupole_coupling_size_MHz": 5.39, "highest_NQR_line_MHz": 1.61}}}, "ground_state": {"method": "r²SCAN", "program": "our DFT code", "energy_above_hull_meV_per_atom": 0, "magnetic_order_without_4f_moments": "none"}, "notes_on_the_results": {"notes": ["In 10²¹ V/m², Vzz comes out as +10.2 (asymmetry 0.91) at Tb. That isn't given as a value, since the 4f electrons are frozen as a round shell, which leaves out their own gradient.", "Where the asymmetry is near 1, Vzz's sign and axis say little."]}, "run_times": {"this_property": ["Our DFT code, r²SCAN single point with electric field gradients (72 atoms, 48 k-points): 69 s on 16 vCPUs (Intel Xeon)."]}}